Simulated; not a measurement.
{"formula": "VRh5In4", "space_group": "P4/mmm", "property": "electric field gradients and quadrupole couplings", "method": {"name": "r²SCAN", "program": "dft", "known_error": "In our tests on 74 crystals, none a known magnet or with a U, 83 quadrupole couplings lay typically 10% from the measured ones, but small ones can be far off, and in four salts with nearly degenerate d orbitals Fe's Mössbauer splittings were mostly 1.6 to 3 times too large."}, "notes": ["The gradients are for atoms at rest. Vzz is the tensor's principal value of largest size. A coupling is the size of eQVzz/h, for the isotope's tabulated quadrupole moment Q (Stone, IAEA, INDC(NDS)-0833, 2021). A site's number counts its element's sites in the structure's order.", "Spin–orbit coupling is left out, which can move the gradients at and beside In. In our tests it moved some heavy elements' by next to nothing, and Bi's in Bi₂Se₃ by over half.", "The gradients are those of the magnetic state, whose order, uneven filling of the orbitals or slight distortion can give a site a gradient or an asymmetry that the structure's symmetry forbids. Where it makes a site's atoms differ, the largest is given. An NQR line leaves out the hyperfine field of that order, which would split it.", "The remaining notes are on the crystal's structure and ground state.", "r²SCAN can give a metal moments that are too large, or that the real one lacks, and can choose the wrong order."], "caution": "Some of these results are doubtful; see the notes after them.", "values": {"sites": {"V": {"Vzz_1e21_V_per_m2": -4.0, "asymmetry": 0.13, "isotope": "51V", "quadrupole_coupling_size_MHz": 5.03, "highest_NQR_line_MHz": 1.08}, "Rh1": {"Vzz_1e21_V_per_m2": 2.63, "asymmetry": 0.11}, "Rh2": {"Vzz_1e21_V_per_m2": -6.11, "asymmetry": 0.09}, "Rh3": {"Vzz_1e21_V_per_m2": 2.16, "asymmetry": 0.2}, "In1": {"Vzz_1e21_V_per_m2": -4.2, "asymmetry": 0.01, "Vzz_axis": "along c", "isotope": "115In", "quadrupole_coupling_size_MHz": 78.4, "highest_NQR_line_MHz": 13.1}, "In2": {"Vzz_1e21_V_per_m2": -2.59, "asymmetry": 0.07, "Vzz_axis": "along c", "isotope": "115In", "quadrupole_coupling_size_MHz": 48.3, "highest_NQR_line_MHz": 8.04}}}, "structure": {"cell": {"a": 3.104, "c": 16.574}, "sites": [["V", "1a", 0, 0, 0], ["Rh", "1d", 0.5, 0.5, 0.5], ["Rh", "2h", 0.5, 0.5, 0.0853], ["Rh", "2h", 0.5, 0.5, 0.2944], ["In", "2g", 0, 0, 0.1925], ["In", "2g", 0, 0, 0.3976]], "relaxed_in": "r²SCAN", "starting_structure": "a calculated one from the Alexandria database"}, "ground_state": {"method": "r²SCAN", "program": "dft", "energy_above_hull_meV_per_atom": 25, "magnetic_order": "antiferromagnetic"}, "notes_on_the_results": {"notes": ["By Löwdin's projections, In1's p orbital along the axis of Vzz holds 0.79 electrons, and the two across it 0.70 each on average; In2's p orbital along the axis of Vzz holds 0.72 electrons, and the two across it 0.69 each on average. These counts move charge from anions to cations, so they compare only between sites with like neighbours, and to about 0.03 electron. In our tests an imbalance of under 0.2 electron followed the gradient poorly.", "At V, Rh1, Rh2 and Rh3, a coarser mesh of k-points may change the gradient by up to a quarter, or by 0.04 × 10²¹ V/m² where it is small.", "The remaining notes are on the crystal's structure and ground state.", "In its magnetic order, a distortion strains the crystal by up to 0.3%, which is averaged out in the structure that is given."]}, "run_times": {"this_property": ["r²SCAN single point with electric field gradients, 2 runs (20 atoms, spin-polarised): 64 s (256 k-points) and 91 s (576 k-points) on 16 vCPUs (AMD EPYC).", "r²SCAN single point (20 atoms, 256 k-points, spin-polarised): 77 s on 16 vCPUs (AMD EPYC).", "Together these used 62 vCPU-minutes."]}}